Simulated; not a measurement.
{"fragment": "BH2", "formula": "BH2", "covered_by": "hfac*, 3 in the cell, or 1.9 a nm²", "abbreviations": {"hfac": "hexafluoroacetylacetonate, C5HO2F6"}, "face": "Ir(111)", "about": "Part of a network of reactions for the thermal atomic layer deposition of Ir on itself. The slab was cut from the crystal at rev-vdW-DF2's lattice (a = 3.859 Å), and is 11.1 Å thick, with its lowest 67% of atoms held. In rev-vdW-DF2's tests of this slab with Cl, CO and an adatom, a finer k-mesh than the energies' moved an energy of adsorption by up to 0.02 eV (1.0%), a wider cell (where the site was the same) by 0.05 eV (2.3%), and more held layers by 0.06 eV (2.9%), where the percentages are of those energies' mean size.", "method": "Plane-wave PAW DFT in our DFT code. rev-vdW-DF2 made the structures and vibrations, from starts that learned potentials proposed, and r²SCAN+rVV10, optB88-vdW and RPBE are single points on those structures. optB88-vdW is close kin to rev-vdW-DF2, so their agreement shows little. RPBE has no dispersion, so it binds large fragments too weakly, to the slab and to each other. A star marks what is adsorbed. Energies are electronic, with no zero-point energy unless they say so. PET-MAD ran with D3 dispersion. The slab is Ir150, with its lowest 100 atoms held, in a cell of 1.61 nm² by 30 Å, with a dipole correction. Its k-mesh is 2×2 shifted for structures and 3×3 shifted for energies, which are extrapolated from a Gaussian smearing of 0.2 eV. Each energy had a search for lower electronic states. rev-vdW-DF2's also tested for a magnet, and the other methods have spin only where it found one. In a bond or a structure the slab's atoms are marked (s) and the layer's (l), and z is from the slab's highest atom under the layer alone. Atoms count as bonded within 1.22 times the sum of their covalent radii plus 0.1 Å, and hollows of different stacking aren't told apart. Wavenumbers are with the slab held still, so by the reduced mass the stretch of a bond to one of its atoms is too low, by up to about half where that atom is much the lighter. The layer is held still too, so the stretch of a heavy atom's bond to one of its light atoms can be several times too low. The layer's copies are spectators, and whatever the equation names is added to them. Every structure has that same count, which stay whole on the slab but are arranged anew, and its energy is taken against the layer alone, as its own search arranged it, which needn't be the lowest way. What is added can squeeze the spectators into the rest of a small cell, which can cost more than on a wide face at this coverage. Only a metal atom that is added, bare or in a complex, may bond to spectators, and not if one of its ligands is their like. Any other bond to one counts as another species, and so as another step. Whether such a layer would form, or last at a process's temperature, isn't tested here.", "the_layer_alone_in_rev-vdW-DF2": {"copies_by_their_bonds": {"C to 1 Ir (×2); O to 1 Ir (×2)": 3}}, "known_errors": ["Against 9 binding energies of H, O and small molecules on Ru, Rh and Ir, derived from measurements, the mean absolute error was 0.33 eV (29% of the mean size) in rev-vdW-DF2, 0.49 (43%) in r²SCAN+rVV10, 0.33 (29%) in optB88-vdW and 0.29 (25%) in RPBE. In rev-vdW-DF2, all of them were too strong. RPBE's error is mostly that of NH₃ and two alkanes, which it binds too weakly or not at all. In rev-vdW-DF2, 7 differences between them of over 0.2 eV (0.61 on average) were 25% off, and 100% had the right sign. So rev-vdW-DF2 missed our pass mark (0.2 eV and 25%, with differences under 50% off and 85% right in sign). Trends between faces are barely tested. No measured case had a halogen, a precursor or a large ligand, or was on Mo or a compound.", "That check is of clean faces. Among spectators only two values were checked, water's binding among O on Ru and CO's barrier to burning among O on Rh (with 0.44 of a layer, against the measured 0.5), and the mean absolute error was 0.18 eV (20% of the mean size) in rev-vdW-DF2, 0.33 (37%) in r²SCAN+rVV10, 0.18 (21%) in optB88-vdW and 0.27 (30%) in RPBE. These are too few for a pass.", "A lower arrangement may exist. A fragment that is no step's reactant has seldom had such a start.", "Of 161 random states and tops on covered faces, a search twice as long from another seed found one lower by over 0.1 eV for 29 (18%), by 1.12 eV at most, and only a higher one for 25. It found one for 1 of the 2 that had none.", "In 14 random cases with no spin in the narrower cells, VASP's r²SCAN+rVV10 gave the saddles' heights over their two ends within 0.008 eV of this program's on average (1.0% of their mean size), and 0.04 eV at worst."], "search": "The learned potential PET-MAD relaxed 73 starts, and then 32 changes to the lowest. Some were set aside, as it broke up (23 starts); a spectator broke up (15 starts); it bonded to a spectator (2 starts). Another learned potential relaxed the lowest again. DFT relaxed 3 of the proposed structures.", "reaction": "BH3(g) → BH2* + 0.5 H2(g)", "its_energy_eV": {"covered": {"rev-vdW-DF2": -2.19, "r²SCAN+rVV10": -2.52, "optB88-vdW": -1.96, "RPBE": -1.53, "range": "0.99 eV, 48% of their mean size (0.56 eV without RPBE)", "signs": "agree"}, "clean": {"rev-vdW-DF2": -2.28, "r²SCAN+rVV10": -2.62, "optB88-vdW": -2.03, "RPBE": -1.75}}, "rise_from_the_clean_face_eV": {"rev-vdW-DF2": 0.09, "r²SCAN+rVV10": 0.1, "optB88-vdW": 0.07, "RPBE": 0.22, "range": "0.15 eV, 125% of their mean size (0.03 eV without RPBE)", "signs": "agree"}, "in_rev-vdW-DF2": {"bonded": "B to 3 Ir; H to 1 Ir (×2)", "bonded_on_the_clean_face": "B to 3 Ir; H to 1 Ir (×2)", "bonds_to_the_slab_Å": {"B1–Ir(s)": [2.04, 2.09, 2.1], "H2–Ir(s)": [1.8], "H3–Ir(s)": [1.83]}, "own_bonds_Å": {"B1–H2": 1.36, "B1–H3": 1.34}, "bader_charge_e": 0.22, "bader_charges_e": {"B1": 0.79, "H2": -0.27, "H3": -0.31}, "work_function_eV": {"the_layer_alone": 6.14, "with_it": 6.07}, "wavenumbers_cm-1": "409 438 517 540 640 661 1006 1743 1818", "to_the_nearest_spectators_Å": ["H3–F(l) 2.51", "B1–F(l) 3.28", "H2–F(l) 3.36"], "structure_Å": "B1 0.00 0.00 1.22; H2 -1.08 -0.67 1.70; H3 0.06 1.23 1.73; Ir(s) -1.46 -0.80 -0.05; Ir(s) 1.39 -0.81 -0.04; Ir(s) -0.04 1.67 -0.05; F(l) -1.51 2.67 3.05; F(l) 1.10 -2.51 3.01; F(l) -1.66 -3.44 3.51"}, "notes": ["Some of the clean face's values are from a cell of another width."], "run_times": ["a search for a fragment's layers with the learned potential PET-MAD (234 atoms): 5,997 s on 16 vCPUs (AMD EPYC).", "anneals by molecular dynamics, and relaxations with a learned potential, and not DFT (192 atoms): 169 s on one shared H100.", "relaxations with a learned potential, and not DFT, 2 runs (192 to 195 atoms): 2 to 3 s each on one shared H100.", "rev-vdW-DF2 relaxation of a slab in our DFT code, 7 runs (192 to 195 atoms): 414 to 851 s each on 16 vCPUs (AMD EPYC, Intel Xeon).", "a run of our DFT code that needed more memory, 3 runs (192 to 195 atoms): 360 to 481 s each on 16 vCPUs (AMD EPYC, Intel Xeon).", "a run of our DFT code that needed more memory (192 atoms): 1,212 s on 32 vCPUs (AMD EPYC).", "rev-vdW-DF2 single point on a slab in our DFT code, with a search for lower electronic states (192 atoms): 1,584 s on 60 vCPUs (Intel Xeon).", "a search for a fragment's poses with the learned potential PET-MAD (153 atoms): 206 s on 16 vCPUs (Intel Xeon).", "a search for a fragment's poses among spectators with the learned potential PET-MAD (195 atoms): 1,386 s on 16 vCPUs (Intel Xeon).", "rev-vdW-DF2 single point on a slab in our DFT code, with a search for lower electronic states, 2 runs (192 to 195 atoms): 766 to 1,171 s each on 32 vCPUs (AMD EPYC).", "r²SCAN+rVV10 single point on a slab in our DFT code, with a search for lower electronic states, 2 runs (192 to 195 atoms): 744 to 1,039 s each on 16 vCPUs (AMD EPYC).", "optB88-vdW single point on a slab in our DFT code, with a search for lower electronic states, 2 runs (192 to 195 atoms): 245 to 357 s each on 16 vCPUs (AMD EPYC).", "RPBE single point on a slab in our DFT code, with a search for lower electronic states, 2 runs (192 to 195 atoms): 304 s each on 16 vCPUs (AMD EPYC).", "rev-vdW-DF2 single point on a slab in our DFT code, with a search for lower electronic states (192 atoms): 203 s on 16 vCPUs (AMD EPYC).", "rev-vdW-DF2 force constants of an adsorbate by finite differences in our DFT code (195 atoms): 2,138 s on 16 vCPUs (Intel Xeon)."]}